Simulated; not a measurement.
{"formula": "Zn2TeSe", "space_group": "P-4m2", "property": "point defect", "of": {"defect": "Zn vacancy"}, "method": {"name": "r²SCAN+rVV10 supercell at one k-point, searched from several starting structures in PBEsol, corrected for its size, and set against HSE06's band edges", "program": "VASP 6.6.1, with our DFT code for the band edges and the permittivity, and pydefect 0.10.1 for the correction", "known_error": "This sort of defect wasn't checked systematically, but donors' levels deeper than 0.1 eV were 0.4 eV from measured ones on average, and anion vacancies' 0.6 eV; formation energies were 0.5 eV off for Schottky and Frenkel pairs, nearly all in halides, and a like calculation of neutral oxygen vacancies was 0.8 eV off."}, "notes": ["Charges from +2 to −2 were calculated, in a supercell of 48 atoms whose images lie 11.0 Å apart. There, at one mean-value k-point, away from Γ, VASP relaxed 24 defect structures with PBEsol, and then, with r²SCAN+rVV10, the best at each charge that the defect held. A relaxation stops, often at its first step in the second functional, once it is predicted to gain under 4 meV more in the first or 8 meV in the second, and that gain is counted. One that runs out of steps may have up to 50 meV left. The size correction (after Kumagai and Oba) uses a static permittivity of 9.9 to 10.1 by axis.", "At a charge of 0 or above, the vacancy's holes can bond the anions around it in many ways. So further starting structures brought those anions together, or moved one towards the empty site. The most promising new structures, if any, were also relaxed in r²SCAN+rVV10, and count where it finds them clearly lower. A still lower one isn't ruled out.", "The remaining notes are on the crystal's structure and ground state.", "The gap in r²SCAN+rVV10 is typically 20 to 30% too narrow, by our tests.", "With spin–orbit coupling a gap in r²SCAN+rVV10 is usually too narrow, so it needn't be nearer the real one than the gap without."], "caution": "Some of these results are doubtful; see the notes after them.", "values": {"host_band_gap_eV": 1.99, "stable_charges": [0, -1, -2], "transition_levels": [{"charges": "0/-1", "above_valence_band_eV": 0.17, "below_conduction_band_eV": 1.82, "kind": "probably a shallow acceptor"}, {"charges": "-1/-2", "above_valence_band_eV": 0.71, "below_conduction_band_eV": 1.28}], "formation_energy_with_fermi_level_at_valence_band_top_eV": {"+2": 2.17, "0": 2.05, "-1": 2.22, "-2": 2.93}, "formation_energy_with_fermi_level_in_mid_gap_eV": 0.94, "growth_for_these_energies": {"favours_the_defect": "most", "chemical_potentials_from_elements_at_0_K_eV": {"Zn": -1.07}, "in_equilibrium_with": ["the phases into which the crystal would decompose, in its place", "elemental Te", "solid ZnTe from the Materials Project"]}, "opposite_growth": {"chemical_potentials_from_elements_at_0_K_eV": {"Zn": 0.0}, "in_equilibrium_with": ["the phases into which the crystal would decompose, in its place", "elemental Zn"], "adds_to_formation_energy_eV": 1.07}, "unpaired_electrons": {"0": 0, "-1": 1, "-2": 0}}, "structure": {"cell": {"a": 4.152, "c": 5.847}, "sites": [["Zn", "2g", 0, 0.5, 0.2686], ["Te", "1a", 0, 0, 0], ["Se", "1c", 0.5, 0.5, 0.5]], "relaxed_in": "r²SCAN+rVV10", "starting_structure": "an ordered model of a disordered alloy, made by putting other elements into a structure from the Materials Project or the Crystallography Open Database and relaxing it with the learned potential PET-OMat"}, "ground_state": {"method": "r²SCAN+rVV10", "program": "our DFT code", "energy_above_hull_meV_per_atom": 25, "magnetic_order": "none"}, "repeats": [{"of": "the study of a defect", "report": ["With r²SCAN+rVV10, our DFT code recomputed the charge states that are stable or nearly so, on VASP's structures, with its own PAW files and elemental energies. The conditions of growth, the permittivity and HSE06's shift of the band edges weren't recomputed. Our DFT code's orbitals weren't examined, so VASP's runs decide which states count, and which of them move with a band edge. VASP's values are in brackets. Counting from the valence-band top, it has (0/−1) at 0.17 eV (0.17 eV); (−1/−2) at 0.71 eV (0.71 eV). The defect's formation energy in mid-gap is 0.97 eV (0.94 eV), and its emission peaks at 1.11 eV (1.11 eV). The band is 0.23 eV wide (0.23 eV) at 300 K, but that keeps the phonons' energy from VASP's forces. The light is that of the transition that was picked from VASP's levels, and its relaxation is 0.17 eV (0.17 eV).", "VASP finds no donor level, and the states that our DFT code repeated give none.", "The light's figures are only for information in both codes.", "The repeat doesn't remove any doubt that the notes give."], "run_times": {"this_calculation": ["Our DFT code, r²SCAN+rVV10 single point, 6 runs (1 k-point): from 23 s to 76 s (both of those: 47 atoms, charged cell) on 4 vCPUs, summing to 3.9 min.", "pydefect, finite-size charge corrections, 4 runs: 2 s each on 4 vCPUs, summing to 8 s.", "Our DFT code, r²SCAN+rVV10 single point with band energies, 2 runs (4 atoms, 245 k-points): 8 s (bands at 26 k-points) and 9 s (bands at 4 k-points) on 4 vCPUs (AMD EPYC).", "Together these used 17 vCPU-minutes."]}}], "notes_on_the_results": {"notes": ["Aligned by the mean electrostatic potential, HSE06's valence-band top lies 0.27 eV below r²SCAN+rVV10's, and its conduction-band bottom 0.25 eV above r²SCAN+rVV10's, whose gap is 1.46 eV with the supercell's settings. These values leave out spin–orbit coupling, which narrows the ground state's gap by 0.23 eV. Unless it is said below, a deep level stays put while those edges move, so its depth changes by that edge's shift.", "No positive state was found to be stable in the gap (though the crossing (+2/0) lies only 0.06 eV inside the valence band). At a charge of 0 and −1 the hole has a wide orbital made of the band's own states, so that hole's energy is counted from the valence-band top, and moves with it from r²SCAN to HSE06.", "At a charge of −2, its 2 nearest Se (at first 2.48 Å away) move about 0.05 Å inwards, and its 2 nearest Te (at first 2.60 Å away) move about 0.2 Å inwards. At a charge of −1, with one unpaired electron and 54% of the atoms' spin on two Te, its 2 nearest Se (at first 2.48 Å away) move about 0.05 Å inwards, and its 2 nearest Te (at first 2.60 Å away) move about 0.2 Å inwards. At a charge of 0, its 2 nearest Se (at first 2.48 Å away) move about 0.05 Å inwards, and its 2 nearest Te (at first 2.60 Å away) move about 0.25 Å inwards.", "At a charge of +2 it or the atoms near it can rearrange, but the best such structure that was found misses being stable by 0.12 eV where it comes nearest: one Te atom nearby moves 2.9 Å, into the empty site, and then has 2 Se at 2.79 Å and 1 Te at 2.82 Å.", "These energies put the crystal 25 meV per atom above its competing phases of other formulas, which is within the functional's error, so it is taken as level with them, which narrows the chemical potentials' range or fixes them.", "The following capture's numbers are only for information, and aren't settled, since a carrier has a wide orbital, which so small a cell confines. At a charge of −1 the defect can capture an electron from the conduction-band bottom, which frees 1.28 eV. The atoms then move, by 2.1 amu^½ Å in mass-weighted distance, and give 0.17 eV to phonons, so the emission peaks at 1.11 eV. Of that relaxation, 0.07 eV is the correction for the cell's size, mostly for the ions' polarisation beyond it. The motion and its forces are only those within the cell. By the forces that set off that motion, the phonons' mean energy is 21 meV, and so the Huang–Rhys factor is 8.1. That makes the band 0.14 eV wide at half its height in the cold, and 0.23 eV at 300 K. The two states' parabolas cross 1.8 eV up, which is the classical barrier to capture without light. Any error in HSE06's gap passes into these energies.", "With the Fermi level at the valence-band top, the formation energy is 2.97 eV at a charge of +1. By these runs that charge is never stable, and in a larger cell the defect may not keep it.", "With the Fermi level less than 0.52 eV below the conduction-band bottom its energy is below zero, so it would form until it had pushed the Fermi level back.", "The level (0/−1) is probably shallow, since nearly all of its depth is the correction for the cell's size. Only the nearest neighbours are listed, so longer bonds may be left out.", "The remaining notes are on the crystal's structure and ground state.", "Another structure of this formula, one from Alexandria in space group I-42d, lies 11 meV per atom below the crystal."]}, "run_times": {"this_property": ["Our DFT code, r²SCAN single point, 2 runs (4 atoms): 8 s (96 k-points) and 14 s (392 k-points) on 4 vCPUs (Intel Xeon).", "Our DFT code, r²SCAN single point with band energies, 3 runs (4 atoms): from 7 s (96 k-points, bands at 3 k-points) to 19 s (96 k-points, bands at 78 k-points) on 4 vCPUs (Intel Xeon), summing to 35 s.", "Our DFT code, HSE06 single point with band energies (4 atoms, 108 k-points, bands at 1 k-point): 13 s on 16 vCPUs (AMD EPYC).", "Our DFT code, r²SCAN DFPT Γ-point phonons, permittivity and Born charges with their ground state (4 atoms, 150 k-points, 968-point k-mesh for the density and further k-points of its own for the field's response): 1.9 min on 4 vCPUs (Intel Xeon).", "pydefect, finite-size charge corrections, 23 runs: 2 to 3 s each on 4 vCPUs, summing to 48 s.", "Its runs, timed or not, include those on the perfect crystal, and any on an element, but not those behind its hull of competing phases."]}}